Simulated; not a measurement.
{"formula": "NiTiTaO6", "space_group": "P4_2nm", "property": "relaxed structure and formation energy", "method": {"name": "r²SCAN+U (U = 2.4 eV on Ni and 1.4 eV on Ti)", "program": "dft", "known_error": "On oxides and halides with a U in our tests, it missed measured formation enthalpies by 0.03 eV per atom and volumes by 1% on average. Its competing phases and elements may have used any of our builds. Put on one zero, their energies agreed within 0.13 meV per atom in nine of ten, but about one magnetic run in fifty ended in another state."}, "notes": ["A learned potential took the relaxation's first steps, and DFT finished it. No distortion of lower symmetry was looked for, except any that an order of spins or orbitals brings, so the crystal may be unstable against one.", "The values with spin–orbit coupling rest on a further run, with no atom moved and the spins started along c. All the others leave it out.", "The hull is built from a list of measured and predicted phases of these elements, in the same method. Most of those were relaxed by a learned potential and then loosely by DFT, which in a few left the potential's cell as it was.", "The energies of the metals with a U, and of O₂, F₂ and Cl₂, each have a shift that is fitted to measured formation enthalpies.", "A label such as O1 counts that element's sites, in the structure's order.", "The formation energy is relative to Ni's fitted energy, Ti's fitted energy, bcc Ta and O₂'s fitted energy.", "Our list of phases has no other structure of this formula, so none was compared.", "Its gap is called direct or indirect in the zone of the magnetic cell, which is twice as large as the crystal's primitive cell and folds its bands.", "In our tests on oxides, the gap in r²SCAN with a U missed measured ones by 0.5 eV on average, and was about as often too wide as too narrow.", "r²SCAN+U can choose the wrong magnetic order, or give one to a crystal that really has none."], "caution": "Some of these results are doubtful; see the notes after them.", "values": {"formation_energy_eV_per_atom": -2.562, "energy_above_hull_meV_per_atom": 75, "band_gap_eV": 0.67, "gap_is_direct": false, "least_direct_gap_eV": 0.76, "density_g_per_cm3": 6.67, "volume_Å3_per_atom": 10.61, "magnetic_order": "antiferromagnetic", "kind_of_order_is_decided_in_this_method": true, "net_moment_μB_per_formula_unit": 0.0, "formation_energy_with_spin_orbit_eV_per_atom": -2.561, "band_gap_with_spin_orbit_eV": 0.67, "dimensions_of_bonding": 3, "is_polar": true, "nearest_neighbours_Å": {"Ni–O": 1.92, "Ti–O": 1.92, "Ta–O": 1.94}, "neighbours": {"Ni": "6 O (2 at 1.92, 2 at 1.94 and 2 at 2.03 Å) [NiO₆ octahedron, angles 82 to 97°]", "Ti": "6 O (2 at 1.92, 2 at 1.96 and 2 at 2.01 Å) [TiO₆ octahedron, angles 80 to 99°]", "Ta": "6 O (2 at 1.94, 2 at 1.98 and 2 at 2.02 Å) [TaO₆ octahedron, angles 81 to 99°]", "O1": "1 Ti at 1.92 Å, 1 Ta at 1.94 Å and 1 Ni at 2.03 Å", "O2": "1 Ni at 1.92 Å, 1 Ti at 1.96 Å and 1 Ta at 2.02 Å", "O3": "1 Ni at 1.94 Å, 1 Ta at 1.98 Å and 1 Ti at 2.01 Å"}, "shortest_distances_of_other_pairs_Å": {"Ti–Ta": 2.93, "Ni–Ti": 2.95, "Ni–Ta": 2.96}, "lowest_mixture_of_other_formulas": [{"formula": "NiTa2O6", "space_group": "P4_2/mnm", "share_of_atoms": 0.5, "formation_energy_eV_per_atom": -2.794, "structure_is_from": "the Materials Project"}, {"formula": "NiTiO3", "space_group": "R-3", "share_of_atoms": 0.278, "formation_energy_eV_per_atom": -2.482, "structure_is_from": "the Materials Project"}, {"formula": "TiO2", "space_group": "I4_1/amd", "share_of_atoms": 0.167, "formation_energy_eV_per_atom": -3.301, "structure_is_from": "the Materials Project"}, {"formula": "O2", "share_of_atoms": 0.056}], "energy_above_that_mixture_meV_per_atom": 75}, "structure": {"cell": {"a": 4.649, "c": 8.836}, "sites": [["Ni", "2a", 0, 0, 0], ["Ti", "2a", 0, 0, 0.3337], ["Ta", "2a", 0, 0, 0.665], ["O", "4c", 0.1916, 0.1916, 0.4976], ["O", "4c", 0.1923, 0.1923, 0.1641], ["O", "4c", 0.195, 0.195, 0.8359]], "relaxed_in": "r²SCAN+U (U = 2.4 eV on Ni and 1.4 eV on Ti)", "before_relaxation": {"source": "a calculated one from the Alexandria database", "space_group": "P4_2nm", "cell": {"a": 4.711, "c": 9.035}, "sites": [["Ni", "2a", 0, 0, 0], ["Ti", "2a", 0, 0, 0.3334], ["Ta", "2a", 0, 0, 0.6655], ["O", "4c", 0.1913, 0.1913, 0.4977], ["O", "4c", 0.1972, 0.1972, 0.1714], ["O", "4c", 0.2012, 0.2012, 0.8284]]}}, "notes_on_the_results": {"notes": ["Through its 6 O, Ni shares edges with 1 Ti and 1 Ta, and corners with 4 Ti and 4 Ta. Through its 6 O, Ti shares edges with 1 Ni and 1 Ta, and corners with 4 Ni and 4 Ta. Through its 6 O, Ta shares edges with 1 Ni and 1 Ti, and corners with 4 Ni and 4 Ti.", "The TiO₂ in the mixture lies 8 meV per atom below its usual form, which is in space group P4_2/mnm (COD 9001681).", "Occupations of the d shells' natural orbitals, out of 1 for each spin, with U = 2.4 eV on Ni and 1.4 eV on Ti: Ni, majority 1.00 × 3, 0.98, 0.62 and minority 1.00 × 3, 0.32, 0.21; Ti, 0.30, 0.28, 0.17 × 2, 0.15 in both spins.", "The electrons with a U may settle in several states, and this is the lowest that a search found in this cell."]}, "run_times": {"relaxation_and_ground_state": ["The learned potential PET-OMat, first guess at the structure, which DFT may not use (18 atoms): 11 s on 4 vCPUs (AMD EPYC).", "r²SCAN+U single point, 12 runs: from 12 s (18 atoms, 64 k-points, light settings) to 67 s (18 atoms, 192 k-points, spin-polarised) on 4 vCPUs (AMD EPYC), summing to 7.0 min.", "r²SCAN+U single point, 6 runs (spin-polarised): from 20 s (18 atoms, 256 k-points) to 67 s (36 atoms, 96 k-points) on 16 vCPUs (AMD EPYC), summing to 3.8 min.", "r²SCAN+U search for the lowest filling of the orbitals, 3 runs (spin-polarised, light settings): from 23 s (36 atoms, 8 k-points) to 80 s (18 atoms, 18 k-points) on 4 vCPUs (AMD EPYC), summing to 2.2 min.", "r²SCAN+U relaxation, 4 runs (spin-polarised): from 38 s (18 atoms, 192 k-points, 8 steps) to 99 s (36 atoms, 60 k-points, 5 steps) on 16 vCPUs (AMD EPYC), summing to 4.2 min.", "r²SCAN+U single point with band energies, 4 runs (36 atoms, spin-polarised): from 33 s (45 k-points, bands at 14 k-points) to 2.3 min (96 k-points, bands at 129 k-points) on 16 vCPUs (AMD EPYC), summing to 4.6 min.", "r²SCAN+U+SOC single point with band energies (36 atoms, 45 k-points, bands at 14 k-points): 7.5 min on 16 vCPUs (AMD EPYC).", "Together these used 6.0 vCPU-hours."]}}